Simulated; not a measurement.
{"formula": "RbUO2(NO3)3", "space_group": "R-3c", "property": "vacancy", "of": {"defect": "O vacancy", "site": ["O", "18e", 0.4381, 0, 0.25], "charge": 0}, "method": {"name": "r²SCAN supercell, relaxed in a fixed cell", "program": "dft", "known_error": "In 25 pure metals the vacancy's energy was 0.3 eV from the measured one on average and up to 1.1 eV off, and O's in twelve oxides 0.8 eV and up to 1.9; no alloy or metallic compound was checked, and of magnetic compounds only two oxides, whose O vacancies were 0.3 and 0.9 eV too high."}, "notes": ["It is in a supercell of 128 atoms that repeats every 12.6 Å.", "In the compound the chemical potential of O is at most its element's, and wherever it is lower, the vacancy costs less by as much.", "Only the neutral defect was calculated, though in a crystal with a gap a charged one may cost less.", "An element's sites are numbered in the order in which the structure lists them.", "The values leave out spin–orbit coupling.", "The remaining notes are on the crystal's structure and ground state.", "Where empty 5f levels set the gap, that in r²SCAN can be far narrower than a hybrid functional's, and we haven't tested it against measurement.", "With spin–orbit coupling a gap in r²SCAN is usually too narrow, so it needn't be nearer the real one than the gap without."], "values": {"formation_energy_with_its_atom_put_in_its_element_eV": 1.26, "the_same_with_no_atom_moved_eV": 1.31, "element_as": "O₂ molecules", "change_of_net_moment_muB": 0.0}, "structure": {"cell": {"a": 9.425, "c": 18.851}, "sites": [["Rb", "6b", 0, 0, 0], ["U", "6a", 0, 0, 0.25], ["N", "18e", 0.3096, 0, 0.25], ["O", "12c", 0, 0, 0.1563], ["O", "18e", 0.4381, 0, 0.25], ["O", "36f", 0.0302, 0.4951, 0.911]], "relaxed_in": "r²SCAN", "starting_structure": "a measured one from the Crystallography Open Database"}, "ground_state": {"method": "r²SCAN", "program": "dft", "energy_above_hull_meV_per_atom": 0, "magnetic_order": "none"}, "notes_on_the_results": {"notes": ["Of the sites that DFT relaxed, the cheapest is O2.", "Relaxing moves the nearest atom, N, by 0.07 Å inwards.", "The crystal's gap in r²SCAN is 3.05 eV, and the vacancy leaves 2.0 electrons in it, about 0.9 eV above the valence band.", "A learned potential (PET-OMat) gave DFT its first guesses, and found no other low minimum by pushing the atoms around this vacancy. Also relaxed: O3 from its first guess, 0.10 eV higher (its largest move is O's 0.71 Å, its shortest new contact is N–U at 2.47 Å and its highest filled level lies about 1.0 eV above the valence band); O3 from a pushed guess, 0.45 eV higher (its largest move is O's 1.14 Å, its shortest new contact is N–Rb at 3.03 Å and its highest filled level lies about 1.3 eV above the valence band). A further site was relaxed only with that potential, which puts O1 higher, though it can misrank them."]}, "run_times": {"this_property": ["The learned potential PET-OMat, relaxations of a supercell with a vacancy (127 atoms, 3 defect positions): 7.1 min on 16 vCPUs (AMD EPYC).", "r²SCAN relaxation in a fixed cell, 5 runs (4 k-points): from 42 s (128 atoms, 6 steps) to 2.3 min (127 atoms, 14 steps) on 16 vCPUs (AMD EPYC), summing to 6.8 min.", "r²SCAN single point, 13 runs: from 8 s (32 atoms, 108 k-points) to 2.4 min (127 atoms, 3×3×3 k-mesh) on 16 vCPUs (AMD EPYC), summing to 12 min.", "r²SCAN single point (32 atoms, 16 k-points): 12 s on 4 vCPUs (AMD EPYC).", "Together these used 7.0 vCPU-hours.", "Its runs, timed or not, include those on the perfect crystal, but not any shared ones behind its element's energy."]}}